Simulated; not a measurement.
{"series": "A metal's adatom takes a ligand from the terrace and desorbs (the metal and its face: Ta on Ta(110); the element that it takes: F; the atoms of that element that it already has: 3; its other ligands, which are O atoms: 0)", "what_changes": "the atoms of that element on the cell's terrace", "about": "These values are gathered from the members' own records, and the series may have further members that aren't given here. A pair of members is compared in the methods that have both. The methods disagree on it if two put it in opposite orders, each by more than any stated margin, and it's otherwise too close to tell if one is within that margin. Signs are counted likewise. A percentage is null where the mean size is within the margin. Agreement between methods doesn't show that they're right.", "quantities": [{"quantity": "the barrier to the ligand's uptake, from the lowest earlier minimum, in eV"}, {"quantity": "the reaction energy of the ligand's uptake, to the lowest adsorbed product found, in eV", "methods_and_checks": ["Plane-wave PAW DFT on slabs in the DFT code, with no zero-point terms. A learned potential proposed the structures, r²SCAN+rVV10 converged them, and any other method is a single point on those. This sort of step hasn't been checked against measurements. In a related check of 14 measured bonds of H, O, Cl and I atoms to metals, r²SCAN+rVV10 overbound by a mean 12% (28% in the four with a halogen), where RPBE erred by 5%. RPBE has no dispersion term, so can put a state that dispersion binds, as it does a large adsorbed molecule, far too high. The methods' agreement is therefore also counted without it."], "agreement": {"margin": 0.03, "all methods but RPBE": {"on_each_pair's_order": {"agree": 2, "disagree": 0, "too_close_to_tell": 1}}, "all methods": {"on_each_pair's_order": {"agree": 1, "disagree": 1, "too_close_to_tell": 1}}, "rev-vdW-DF2 against r²SCAN+rVV10": {"on_each_pair's_order": {"agree": 2, "disagree": 0, "too_close_to_tell": 1}, "mean_difference": -0.0467, "mean_absolute_difference_as_percent_of_the_mean_size": 34.1}, "RPBE against r²SCAN+rVV10": {"on_each_pair's_order": {"agree": 1, "disagree": 0, "too_close_to_tell": 2}, "mean_difference": -0.0567, "mean_absolute_difference_as_percent_of_the_mean_size": 65.9}}}, {"quantity": "the desorption energy of the lowest adsorbed product found, in eV", "methods_and_checks": ["Plane-wave PAW DFT on slabs in the DFT code, with no zero-point terms. A learned potential proposed the structures, r²SCAN+rVV10 converged them, and any other method is a single point on those. This sort of step hasn't been checked against measurements. In a related check of 14 measured bonds of H, O, Cl and I atoms to metals, r²SCAN+rVV10 overbound by a mean 12% (28% in the four with a halogen), where RPBE erred by 5%. RPBE has no dispersion term, so can put a state that dispersion binds, as it does a large adsorbed molecule, far too high. The methods' agreement is therefore also counted without it."], "agreement": {"margin": 0.03, "all methods but RPBE": {"on_each_pair's_order": {"agree": 2, "disagree": 0, "too_close_to_tell": 1}}, "all methods": {"on_each_pair's_order": {"agree": 2, "disagree": 0, "too_close_to_tell": 1}}, "rev-vdW-DF2 against r²SCAN+rVV10": {"on_each_pair's_order": {"agree": 2, "disagree": 0, "too_close_to_tell": 1}, "mean_difference": -0.52, "mean_absolute_difference_as_percent_of_the_mean_size": 13.6}, "RPBE against r²SCAN+rVV10": {"on_each_pair's_order": {"agree": 2, "disagree": 0, "too_close_to_tell": 1}, "mean_difference": -1.66, "mean_absolute_difference_as_percent_of_the_mean_size": 43.5}}}, {"quantity": "the reaction energy, to the product in the gas, in eV", "methods_and_checks": ["Plane-wave PAW DFT on slabs in the DFT code, with no zero-point terms. A learned potential proposed the structures, r²SCAN+rVV10 converged them, and any other method is a single point on those. This sort of step hasn't been checked against measurements. In a related check of 14 measured bonds of H, O, Cl and I atoms to metals, r²SCAN+rVV10 overbound by a mean 12% (28% in the four with a halogen), where RPBE erred by 5%. RPBE has no dispersion term, so can put a state that dispersion binds, as it does a large adsorbed molecule, far too high. The methods' agreement is therefore also counted without it."], "agreement": {"margin": 0.03, "all methods but RPBE": {"on_each_pair's_order": {"agree": 3, "disagree": 0}}, "all methods": {"on_each_pair's_order": {"agree": 3, "disagree": 0}}, "rev-vdW-DF2 against r²SCAN+rVV10": {"on_each_pair's_order": {"agree": 3, "disagree": 0}, "mean_difference": -0.563, "mean_absolute_difference_as_percent_of_the_mean_size": 15.3}, "RPBE against r²SCAN+rVV10": {"on_each_pair's_order": {"agree": 3, "disagree": 0}, "mean_difference": -1.7, "mean_absolute_difference_as_percent_of_the_mean_size": 46.4}}}]}